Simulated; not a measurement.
{"formula": "MgCN2", "space_group": "R-3m", "property": "infrared spectrum", "method": {"name": "r²SCAN, from the harmonic vibrations at Γ and the Born charges", "program": "dft", "known_error": "In our tests of r²SCAN on 200 measured infrared and Raman lines of 41 crystals, half of the frequencies were within 1.6% and nine in ten within 7%, soft ones worst, but no intensity was compared with a measurement."}, "notes": ["By symmetry, the optical modes are A1g + Eg, seen in Raman spectra alone; and 2A2u + 2Eu, seen in infrared spectra alone.", "The lines are at their harmonic, transverse frequencies. Stability away from Γ wasn't calculated. Intensities are areas, averaged over directions and for a mole of the formula as it's written. A relative one has the largest as 100, and is null where symmetry forbids the line. Brackets give the direction of the field that is absorbed. Only the main shares of the kinetic energy are given.", "The remaining notes are on the crystal's structure and ground state.", "The gap in r²SCAN is typically 20 to 30% too narrow, by our tests."], "caution": "The crystal's structure or ground state is in some doubt; see the notes after the results.", "values": {"infrared_active_lines": 4, "strongest_line_cm-1": 2140, "its_intensity_km_per_mol": 2358, "total_intensity_km_per_mol": 3777, "highest_polar_longitudinal_frequency_cm-1": 2284, "lines": [{"frequency_cm-1": 260, "symmetry": "Eg", "relative_intensity": null, "raman_active": true, "kinetic_energy": "N 100%", "motion": "turns CN₂ groups"}, {"frequency_cm-1": 302, "symmetry": "Eu (⊥ c)", "relative_intensity": 22, "raman_active": false, "kinetic_energy": "Mg 62%, N 22%, C 16%", "motion": "stretches Mg–N"}, {"frequency_cm-1": 349, "symmetry": "A2u (∥ c)", "relative_intensity": 31, "raman_active": false, "kinetic_energy": "Mg 62%, N 30%", "motion": "stretches Mg–N"}, {"frequency_cm-1": 679, "symmetry": "Eu (⊥ c)", "relative_intensity": 7, "raman_active": false, "kinetic_energy": "C 65%, N 35%", "motion": "bends CN₂ groups"}, {"frequency_cm-1": 1355, "symmetry": "A1g", "relative_intensity": null, "raman_active": true, "kinetic_energy": "N 100%", "motion": "stretches C–N symmetrically"}, {"frequency_cm-1": 2140, "symmetry": "A2u (∥ c)", "relative_intensity": 100, "raman_active": false, "kinetic_energy": "C 73%, N 26%", "motion": "stretches C–N antisymmetrically"}]}, "structure": {"cell": {"a": 3.264, "c": 14.125}, "sites": [["Mg", "3a", 0, 0, 0], ["C", "3b", 0, 0, 0.5], ["N", "6c", 0, 0, 0.4134]], "relaxed_in": "r²SCAN", "starting_structure": "a calculated one from the Materials Project"}, "ground_state": {"method": "r²SCAN", "program": "dft", "energy_above_hull_meV_per_atom": 0, "magnetic_order": "none"}, "notes_on_the_results": {"notes": ["The Born charges, as means over directions and each element's atoms, are 2.39 for Mg, 1.32 for C and −1.85 for N.", "The remaining notes are on the crystal's structure and ground state.", "Learned potentials relaxed some other structures of this formula and put them higher, and DFT didn't calculate them, so one may still be lower."]}, "run_times": {"this_property": ["r²SCAN DFPT Γ-point phonons, permittivity and Born charges with their ground state (4 atoms, 196 k-points, 256-point k-mesh for the field's response in a reduced basis): 86 s on 4 vCPUs (Intel Xeon)."]}}